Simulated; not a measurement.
{"formula": "Sr3MnTi2O9", "space_group": "P-3m1", "property": "lattice thermal conductivity", "of": {"temperature_K": 300}, "method": {"name": "the phonons' Boltzmann equation with three-phonon, four-phonon and isotope scattering but none by spins, and wave-like tunnelling between branches, on forces from r²SCAN+U", "program": "The DFT code, phono3py 4.13 and FourPhonon 1.3, with our own scripts for the force constants", "known_error": "In our test of r²SCAN near 300 K on 44 crystals that are bonded in three dimensions, it lay typically 13% above single crystals' measured values and 50% above polycrystals', and one in ten was off by a factor of 2. None of those was a metal or a magnet, or held hydrogen."}, "notes": ["The crystal is taken as perfectly ordered, and any mixing of its elements on one kind of site, as in a solid solution, would usually lower the conductivity, and greatly if their masses differ widely.", "The conductivity is a mean over directions, for the perfect lattice as it is at 0 K, whether or not that survives to this temperature.", "The force constants were fitted to the forces in 44 randomly displaced supercells, with Born charges found by perturbation theory with PBEsol+U, on the crystal as relaxed in that, with a U of 3.9 eV on Mn.", "The strongest bonds set the cubic forces' share, which says little of a loosely held atom.", "The carriers' medians are weighted by the heat that each mode carries, and that of the free path needn't be the product of the other two. These medians follow whichever modes still carry the heat, so more scattering can raise them.", "Branches are counted from the lowest at each wavevector.", "The phonons' mesh has 567 wavevectors, and a listed mode's share of the heat is that of all its equivalent wavevectors together. The modes nearest Γ also stand for the longer waves that the mesh misses, so their shares, and those of the lowest frequencies, depend on the mesh.", "Tunnelling between branches is in the conductivity, and is left out of the shares of the heat and of the medians.", "An element's sites are numbered in the order in which the structure lists them.", "The heat capacity and the diffusivity too are the vibrations' alone.", "Wavevectors q are in the reciprocal axes of the conventional cell.", "The remaining notes are on the crystal's structure and ground state.", "In our tests on oxides, the gap in r²SCAN with a U missed measured ones by 0.5 eV on average, and was about as often too wide as too narrow.", "r²SCAN+U can choose the wrong magnetic order, or give one to a crystal that really has none."], "caution": "The crystal's structure or ground state is in some doubt; see the notes after the results.", "values": {"conductivity_W_per_m_K": 7.7, "conductivity_by_axis_W_per_m_K": {"a": 7.8, "b": 7.8, "c": 7.5}, "isotopically_pure_conductivity_W_per_m_K": 7.7, "conductivity_in_100_nm_grains_W_per_m_K": 6.6, "frequency_below_which_heat_is_carried_in_100_nm_grains_cm-1": {"50%": 172, "90%": 385}, "percent_of_heat_by_the_lowest_three_branches_in_100_nm_grains": 30, "lattice_thermal_diffusivity_mm2_per_s": 2.7, "isochoric_heat_capacity_MJ_per_m3_K": 2.83, "heat_carriers": {"median_free_path_nm": 4.8, "median_speed_km_per_s": 4.0, "median_lifetime_ps": 1.2, "percent_of_heat_capacity_that_carries_half_the_heat": 5.5}, "frequency_below_which_heat_is_carried_cm-1": {"50%": 142, "90%": 373}, "percent_of_heat_by_frequency_cm-1": {"0 to 50": 13, "50 to 100": 25, "100 to 150": 13, "150 to 200": 15, "200 to 250": 8, "250 to 300": 5, "300 to 350": 6, "350 to 400": 8, "400 to 450": 5, "over 450": 1}, "percent_of_heat_by_branch": {"1": 11, "2": 13, "3": 16, "4": 2, "5": 1, "6": 2, "7 to 45": 54}, "modes_that_carry_the_most_heat": [{"branch": 3, "at": "q = (1/9, 0, 0)", "equivalent_wavevectors": 6, "frequency_cm-1": 62, "speed_km_per_s": 7.5, "lifetime_ps": 17, "percent_of_heat": 6.7}, {"branch": 2, "at": "q = (1/9, 0, 0)", "equivalent_wavevectors": 6, "frequency_cm-1": 36, "speed_km_per_s": 4.4, "lifetime_ps": 21, "percent_of_heat": 2.9}, {"branch": 1, "at": "q = (1/9, 0, 0)", "equivalent_wavevectors": 6, "frequency_cm-1": 36, "speed_km_per_s": 4.3, "lifetime_ps": 18, "percent_of_heat": 2.4}, {"branch": 3, "at": "q = (0, 0, 1/7)", "equivalent_wavevectors": 2, "frequency_cm-1": 56, "speed_km_per_s": 7.6, "lifetime_ps": 16, "percent_of_heat": 2.1}, {"branch": 3, "at": "q = (0, 1/9, 1/7)", "equivalent_wavevectors": 6, "frequency_cm-1": 80, "speed_km_per_s": 6.7, "lifetime_ps": 6.9, "percent_of_heat": 1.9}, {"branch": 1, "at": "q = (0, 1/9, 1/7)", "equivalent_wavevectors": 6, "frequency_cm-1": 49, "speed_km_per_s": 4.2, "lifetime_ps": 17, "percent_of_heat": 1.8}, {"branch": 2, "at": "q = (0, 1/9, 1/7)", "equivalent_wavevectors": 6, "frequency_cm-1": 49, "speed_km_per_s": 4.2, "lifetime_ps": 16, "percent_of_heat": 1.8}, {"branch": 2, "at": "q = (1/9, 0, 1/7)", "equivalent_wavevectors": 6, "frequency_cm-1": 49, "speed_km_per_s": 4.2, "lifetime_ps": 15, "percent_of_heat": 1.6}], "heat_capacity_weighted_anharmonic_linewidth_percent_of_frequency": 2.8, "cubic_forces_at_classical_thermal_displacements_percent_of_harmonic": 13, "four_phonon_percent_of_heat_carrying_phonons_scattering": 14, "tunnelling_percent_of_conductivity": 16}, "structure": {"cell": {"a": 5.473, "c": 6.705}, "sites": [["Sr", "1a", 0, 0, 0], ["Sr", "2d", "1/3", "2/3", 0.3359], ["Mn", "1b", 0, 0, 0.5], ["Ti", "2d", "1/3", "2/3", 0.8301], ["O", "3e", 0.5, 0, 0], ["O", "6i", 0.1639, 0.8361, 0.6634]], "relaxed_in": "r²SCAN+U (U = 1.7 eV on Mn and 1.4 eV on Ti)", "starting_structure": "a calculated one from the Alexandria database"}, "ground_state": {"method": "r²SCAN+U", "program": "dft", "energy_above_hull_meV_per_atom": 0, "magnetic_order": "antiferromagnetic"}, "notes_on_the_results": {"notes": ["The forces are those of the antiferromagnetic state that was calculated, at 0 K. Its spins then have less symmetry than the crystal, so the fit averages the force constants over their domains, and misses the harmonic forces by 1.4%. Heat that the spins carry is left out, and so is their scattering of phonons. That scattering would lower the lattice's part, above all where the spins are disordered. In our test at 300 K, MnF₂, MnO and MnTe, and NiO and Fe₂O₃ with a U, came out at 0.7 to 1.4 times their measured conductivities, but Cr₂O₃ at 3.4 times.", "The conductivity would be 16% higher without four-phonon scattering, and 2% lower in the relaxation-time approximation.", "Our own correction for the longest sound waves, which phono3py's mesh samples poorly, gives 8% of the conductivity.", "The grains' walls are taken to scatter every phonon. The conductivity in grains includes 1.2 W/(m K) of tunnelling, which was calculated again with the walls' scattering added to the modes' widths.", "Tunnelling isn't calculated again for the mean values without four-phonon scattering and with one isotope of each element, but is held at 1.2 W/(m K).", "By the fitted force constants, the lowest optical mode at Γ is 120 cm⁻¹, moving the atoms mostly along c, with 90% of its kinetic energy on Sr (57% on Sr1 and 33% on Sr2); and the lowest mode of the waves that double the cell, at A, is 54 cm⁻¹, with 100% of its kinetic energy on O (66% on O2 and 33% on O1). A mode can be low because its atoms are heavy, so these shares needn't show which atom is held most loosely.", "A separate calculation of its harmonic spectrum, by frozen waves, found no imaginary mode at its own wavevectors.", "The remaining notes are on the crystal's structure and ground state.", "A non-collinear magnetic order, of which none was calculated, is likely to be lower."]}, "run_times": {"this_property": ["Drawing of randomly displaced supercells: 2 s on 4 vCPUs (AMD EPYC).", "r²SCAN+U single point, 48 runs (spin-polarised): from 12 s (90 atoms, 4 k-points) to 2.1 min (150 atoms, 6 k-points) on 16 vCPUs (AMD EPYC), summing to 34 min.", "PBEsol+U single point (30 atoms, 32 k-points, spin-polarised): 21 s on 4 vCPUs (AMD EPYC).", "PBEsol+U single point (30 atoms, 120 k-points, spin-polarised): 22 s on 16 vCPUs (AMD EPYC).", "PBEsol+U relaxation (30 atoms, 32 k-points, spin-polarised, 6 steps): 15 s on 16 vCPUs (AMD EPYC).", "PBEsol+U single point with band energies, 2 runs (30 atoms, 120 k-points, spin-polarised): 26 s (bands at 38 k-points) and 41 s (bands at 75 k-points) on 16 vCPUs (AMD EPYC).", "PBEsol+U DFPT permittivity and Born charges with their ground state (30 atoms, 48 k-points, further k-points of its own for the field's response, spin-polarised): 2.0 min on 16 vCPUs (AMD EPYC).", "phono3py and FourPhonon, phonon Boltzmann transport with three-phonon scattering and randomly sampled four-phonon processes, after a fit of force constants to given forces (15 atoms, 567 three-phonon q-points): 4.5 min on 16 vCPUs (AMD EPYC).", "Together these used 11 vCPU-hours."]}}